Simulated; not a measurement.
{"formula": "Ca2N", "space_group": "R-3m", "property": "the elastic constants, and the bulk, shear and Young's moduli", "method": {"name": "small strains, starting from the crystal as relaxed in optB86b-vdW", "program": "VASP 6.6.1", "run_in": "optB86b-vdW", "as_run": ["VASP strained the relaxed crystal, in optB86b-vdW."], "by_quantity": ["bulk modulus: optB86b-vdW, Hill's mean"], "in_general": "The cell is strained slightly along each independent direction, its atoms are relaxed, and the elastic constants are read from the stresses, in the ground state's own method and magnetic order. The moduli are Hill's means for a dense polycrystal at 0 K. They say how a perfect crystal gives at first, and nothing of when it yields or breaks. Our DFT code, VASP or ABINIT gives the forces and stresses, and our own scripts fit the constants to them. Outside our DFT code they also relax the atoms, and they correct VASP's stress for its cutoff."}, "notes": ["VASP strained the relaxed crystal, in optB86b-vdW."], "caution": "Some of these results are doubtful; see the notes after them.", "structure": {"cell": {"a": 3.569, "c": 18.969}, "sites": [["Ca", "6c", 0, 0, 0.2674], ["N", "3a", 0, 0, 0]], "relaxed_in": "optB86b-vdW", "starting_structure": "a measured one from the Crystallography Open Database"}, "values": {"bulk_modulus_in_GPa": 37, "shear_modulus_in_GPa": 17, "Young's_modulus_in_GPa": 43}, "notes_on_the_results": {"notes": ["Elastic constants in GPa (atoms relaxed under strains of about 2%, x along a and y in the plane of a and b): C₁₁ = 105, C₁₂ = 29.1, C₁₃ = 6.9, C₃₃ = 58.9, C₄₄ = 4.2, C₁₄ = −1.4.", "A polycrystal, by Hill's mean: bulk modulus 37.1 GPa, shear modulus 16.5 GPa, Young's modulus 43.2 GPa, Poisson's ratio 0.31. The crystal is so anisotropic that the mean is only a rough guide, since Reuss's and Voigt's bounds put the shear modulus between 8.7 and 24.3 GPa."]}, "run_times": {"this_calculation": ["The learned potential PET-OMat, finite-difference Hessian to precondition DFT's relaxation, 4 runs (3 atoms): 10 s each on 4 vCPUs (AMD EPYC), summing to 40 s.", "VASP, optB86b-vdW relaxation in a fixed cell for the elastic constants, 4 runs (3 atoms, 21×21×21 k-mesh, 3 steps): 35 to 37 min each on 16 vCPUs, summing to 2.4 h.", "Together these used 39 vCPU-hours."]}}